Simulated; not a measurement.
{"step": "HCOOH* → CHOH* + O*", "covered_by": "Cl*, 8 in the cell, or 7.8 a nm²", "face": "Ir(111)", "about": "Part of a network of reactions for the thermal atomic layer deposition of Ir on itself. The slab was cut from the crystal at rev-vdW-DF2's lattice (a = 3.859 Å), and is 11.1 Å thick, with its lowest 67% of atoms held. In rev-vdW-DF2's tests of this slab with Cl, CO and an adatom, a finer k-mesh than the energies' moved an energy of adsorption by up to 0.02 eV (1.0%), a wider cell (where the site was the same) by 0.05 eV (2.3%), and more held layers by 0.06 eV (2.9%), where the percentages are of those energies' mean size.", "method": "Plane-wave PAW DFT in our DFT code. rev-vdW-DF2 made the structures and vibrations, from starts that learned potentials proposed, and r²SCAN+rVV10, optB88-vdW and RPBE are single points on those structures. optB88-vdW is close kin to rev-vdW-DF2, so their agreement shows little. RPBE has no dispersion, so it binds large fragments too weakly, to the slab and to each other. A star marks what is adsorbed. Energies are electronic, with no zero-point energy unless they say so. PET-MAD ran with D3 dispersion. The slab is Ir96, with its lowest 64 atoms held, in a cell of 1.03 nm² by 27.5 Å, with a dipole correction. Its k-mesh is 2×2 shifted for structures and 3×3 shifted for energies, which are extrapolated from a Gaussian smearing of 0.2 eV. Each energy had a search for lower electronic states. rev-vdW-DF2's also tested for a magnet, and the other methods have spin only where it found one. In a bond or a structure the slab's atoms are marked (s) and the layer's (l), and z is from the slab's highest atom under the layer alone. Atoms count as bonded within 1.22 times the sum of their covalent radii plus 0.1 Å, and hollows of different stacking aren't told apart. Wavenumbers are with the slab held still, so by the reduced mass the stretch of a bond to one of its atoms is too low, by up to about half where that atom is much the lighter. The layer is held still too, so the stretch of a heavy atom's bond to one of its light atoms can be several times too low. The layer's copies are spectators, and whatever the equation names is added to them. Every structure has that same count, which stay whole on the slab but are arranged anew, and its energy is taken against the layer alone, as its own search arranged it, which needn't be the lowest way. What is added can squeeze the spectators into the rest of a small cell, which can cost more than on a wide face at this coverage. Only a metal atom that is added, bare or in a complex, may bond to spectators, and not if one of its ligands is their like. Any other bond to one counts as another species, and so as another step. Whether such a layer would form, or last at a process's temperature, isn't tested here. Each reactant and product is at its lowest found, in a cell of its own with the whole layer.", "the_layer_alone_in_rev-vdW-DF2": {"copies_by_their_bonds": {"Cl to 1 Ir": 4, "Cl to 3 Ir": 4}}, "search": "The learned potential PET-MAD began 18 scans and 40 guesses with the bonds half made, tried tops in 112 further arrangements of the spectators, and refined the lowest. DFT tried 3 of its lowest paths, and a lower one may exist. Moves between sites, of the spectators too, are taken to be faster than the step.", "known_errors": ["Against 15 barriers of small molecules on Ru, Rh, Ir and NiAl, derived from measurements (three are those of functionals that match molecular beams, one of them RPBE), the mean absolute error was 0.41 eV (46% of the mean size) in rev-vdW-DF2, 0.50 (55%) in r²SCAN+rVV10, 0.35 (39%) in optB88-vdW and 0.16 (18%) in RPBE. On average rev-vdW-DF2 put the 7 from the gas 0.56 eV (77%) too low, the 5 splittings on the surface 0.29 eV (31%) too low and the 3 recombinations 0.28 eV (22%) too high. In rev-vdW-DF2, 29 differences between them of over 0.2 eV (0.87 on average) were 58% off, and 86% had the right sign. So rev-vdW-DF2 missed our pass mark (0.2 eV and 25%, with differences under 50% off and 85% right in sign). RPBE met it. Trends between faces are barely tested. No measured case had a halogen, a precursor or a large ligand, or was on Mo or a silicide.", "That check is of clean faces. Among spectators only two values were checked, water's binding among O on Ru and CO's barrier to burning among O on Rh (with 0.44 of a layer, against the measured 0.5), and the mean absolute error was 0.18 eV (20% of the mean size) in rev-vdW-DF2, 0.33 (37%) in r²SCAN+rVV10, 0.18 (21%) in optB88-vdW and 0.27 (30%) in RPBE. These are too few for a pass.", "A lower arrangement may exist. A fragment that is no step's reactant has seldom had such a start.", "Of 161 random states and tops on covered faces, a search twice as long from another seed found one lower by over 0.1 eV for 29 (18%), by 1.12 eV at most, and only a higher one for 25. It found one for 1 of the 2 that had none.", "In 14 random cases with no spin in the narrower cells, VASP's r²SCAN+rVV10 gave the saddles' heights over their two ends within 0.008 eV of this program's on average (1.0% of their mean size), and 0.04 eV at worst."], "outcome": "The top is a saddle that was converged on DFT's forces, with a negative curvature along its mode. DFT relaxations from its two sides gave the structures before and after it. Those could stop at 0.05 eV/Å, so either may be a shelf and no true minimum.", "top_above_the_reactants_eV": {"covered": {"rev-vdW-DF2": 1.61, "r²SCAN+rVV10": 1.6, "optB88-vdW": 1.6, "RPBE": 2.56, "range": "0.96 eV, 52% of their mean size (0.01 eV without RPBE)"}, "clean": {"rev-vdW-DF2": 0.9, "r²SCAN+rVV10": 0.94, "optB88-vdW": 0.92, "RPBE": 1.16}}, "top_above_the_free_molecule_eV": {"covered": {"rev-vdW-DF2": 1.32, "r²SCAN+rVV10": 1.25, "optB88-vdW": 1.25, "RPBE": 2.61, "range": "1.36 eV, 85% of their mean size (0.07 eV without RPBE)", "signs": "agree"}, "clean": {"rev-vdW-DF2": 0.16, "r²SCAN+rVV10": -0.02, "optB88-vdW": 0.17, "RPBE": 1.1}}, "top_above_the_products_eV": {"covered": {"rev-vdW-DF2": 0.8, "r²SCAN+rVV10": 1.0, "optB88-vdW": 0.78, "RPBE": 0.8, "range": "0.22 eV, 26% of their mean size (0.22 eV without RPBE)"}, "clean": {"rev-vdW-DF2": 0.76, "r²SCAN+rVV10": 0.84, "optB88-vdW": 0.76, "RPBE": 0.84}}, "reaction_energy_eV": {"covered": {"rev-vdW-DF2": 0.81, "r²SCAN+rVV10": 0.6, "optB88-vdW": 0.83, "RPBE": 1.76, "range": "1.16 eV, 116% of their mean size (0.23 eV without RPBE)", "signs": "agree"}, "clean": {"rev-vdW-DF2": 0.15, "r²SCAN+rVV10": 0.1, "optB88-vdW": 0.16, "RPBE": 0.32}}, "rise_of_the_top_from_the_clean_face_eV": {"rev-vdW-DF2": 1.15, "r²SCAN+rVV10": 1.28, "optB88-vdW": 1.08, "RPBE": 1.51, "range": "0.43 eV, 34% of their mean size (0.20 eV without RPBE)", "signs": "agree"}, "rates": {"about": "By transition-state theory, at kT/h over the highest in free energy of the top and the two sides, with no tunnelling, diffusion or count of equivalent paths. Where two fragments meet, a constant is per site, and is to be multiplied by both coverages. The adsorbate's atoms vibrate harmonically on a rigid slab, with imaginary modes and those under 50 cm⁻¹ raised to that, which understates the entropy of what is loosely bound. They leave out the layer's own vibrations and the entropy of its arrangements.", "°C": [200, 300, 400], "forward": {"rev-vdW-DF2_zero_point_change_to_the_top_eV": -0.04, "rev-vdW-DF2_prefactor_over_the_top_at_300_°C_per_s": "1.7e+10", "log10_rate_constant_per_s": {"rev-vdW-DF2": [-6.4, -3.5, -1.5], "r²SCAN+rVV10": [-6.3, -3.5, -1.5], "optB88-vdW": [-6.3, -3.5, -1.5], "RPBE": [-16.5, -11.9, -8.6], "range": [10.2, 8.4, 7.1], "range_without_RPBE": [0.1, 0.0, 0.0]}}, "backward": {"rev-vdW-DF2_zero_point_change_to_the_top_eV": -0.03, "rev-vdW-DF2_prefactor_over_the_top_at_300_°C_per_s": "6.4e+12", "log10_rate_constant_per_s": {"rev-vdW-DF2": [4.6, 6.0, 7.1], "r²SCAN+rVV10": [2.3, 4.2, 5.5], "optB88-vdW": [4.8, 6.2, 7.2], "RPBE": [4.5, 6.0, 7.1], "range": [2.5, 2.0, 1.7], "range_without_RPBE": [2.5, 2.0, 1.7]}}, "from_the_gas": {"about": "Of an ideal gas that is trapped at every collision, and then either leaves or takes this step, on 15 sites a nm². It assumes a free way to where the path begins, which may be a ready hole in the layer, so the real chance may be orders of magnitude lower.", "collisions_per_site_and_s_at_10_Pa": [12000.0, 11000.0, 10000.0], "log10_chance_per_collision_if_the_way_in_is_free": {"rev-vdW-DF2": [-19.3, -16.8, -15.0], "r²SCAN+rVV10": [-18.6, -16.2, -14.5], "optB88-vdW": [-18.5, -16.2, -14.4], "RPBE": [-33.1, -28.2, -24.7], "range": [14.6, 12.0, 10.3], "range_without_RPBE": [0.8, 0.6, 0.6]}}}, "in_rev-vdW-DF2": {"apart": {"HCOOH*": "it lies clear of the slab", "CHOH*": "C to 1 Ir", "O*": "O to 3 Ir"}, "along_the_path": {"before": {"eV_against_the_top_on_the_structures_mesh": -1.1, "parting_O1–C2_Å": 1.24, "bonded": "O to 1 Ir"}, "top": {"eV_against_the_top_on_the_structures_mesh": 0.0, "parting_O1–C2_Å": 2.07, "bonded": "O to 2 Ir; C to 1 Ir"}, "after": {"eV_against_the_top_on_the_structures_mesh": -0.53, "parting_O1–C2_Å": 2.81, "bonded": "O to 3 Ir; C to 1 Ir"}}, "at_the_top": {"bonds_to_the_slab_Å": {"O1–Ir(s)": [2.01, 2.02], "C2–Ir(s)": [2.02]}, "own_bonds_Å": {"C2–H3": 1.09, "C2–O4": 1.29, "O4–H5": 1.01}, "bader_charge_e": -0.45, "bader_charges_e": {"O1": -0.72, "C2": 0.68, "H3": 0.11, "O4": -1.1, "H5": 0.58}, "work_function_eV": {"the_layer_alone": 6.01, "with_it": 6.02}, "wavenumbers_cm-1": "224i 152 228 291 312 374 518 546 631 940 1237 1335 1391 2952 3042", "to_the_nearest_spectators_Å": ["H5–Cl(l) 1.95", "H3–Cl(l) 2.44", "H5–Cl(l) 2.80"], "structure_Å": "O1 0.00 0.00 1.45; C2 -0.23 1.98 2.01; H3 -1.21 1.63 2.37; O4 0.58 2.18 3.00; H5 1.30 2.84 2.74; Ir(s) -1.31 0.08 -0.09; Ir(s) 1.31 0.11 -0.08; Ir(s) -0.02 2.48 0.07; Cl(l) 1.77 4.68 2.32; Cl(l) -3.59 1.28 1.99; Cl(l) 3.47 1.23 2.01"}}, "notes": ["HCOOH* is bound differently on the clean face (O to 1 Ir), so the two faces' values are of unlike states."], "run_times": ["a search for a fragment's layers with the learned potential PET-MAD (112 atoms): 2,053 s on 16 vCPUs (AMD EPYC).", "anneals by molecular dynamics, and relaxations with a learned potential, and not DFT (104 atoms): 101 s on one shared H100.", "relaxations with a learned potential, and not DFT (104 atoms): 1 s on one shared H100.", "rev-vdW-DF2 relaxation of a slab in our DFT code, 5 runs (104 atoms): 65 to 126 s each on 16 vCPUs (AMD EPYC).", "rev-vdW-DF2 single point on a slab in our DFT code, with a search for lower electronic states, 3 runs (104 to 109 atoms): 75 to 542 s each on 16 vCPUs (AMD EPYC).", "a search for a fragment's poses with the learned potential PET-MAD (101 atoms): 772 s on 16 vCPUs (AMD EPYC).", "a search for a step's saddles with the learned potential PET-MAD, 2 runs (101 to 109 atoms): 635 to 1,877 s each on 16 vCPUs (AMD EPYC).", "a search for a fragment's poses among spectators with the learned potential PET-MAD (109 atoms): 911 s on 16 vCPUs (Intel Xeon).", "rev-vdW-DF2 search for a saddle and its ends in our DFT code, with the learned potential PET-MAD choosing the steps (109 atoms): 1,736 s on 16 vCPUs (Intel Xeon).", "r²SCAN+rVV10 single point on a slab in our DFT code, with a search for lower electronic states, 2 runs (104 to 109 atoms): 242 to 573 s each on 16 vCPUs (AMD EPYC, Intel Xeon).", "optB88-vdW single point on a slab in our DFT code, with a search for lower electronic states, 2 runs (104 to 109 atoms): 56 to 92 s each on 16 vCPUs (AMD EPYC).", "RPBE single point on a slab in our DFT code, with a search for lower electronic states, 2 runs (104 to 109 atoms): 60 to 71 s each on 16 vCPUs (AMD EPYC).", "rev-vdW-DF2 force constants of an adsorbate by finite differences in our DFT code (109 atoms): 998 s on 16 vCPUs (Intel Xeon)."]}